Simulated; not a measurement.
{"formula": "Mg3Ag2Au2", "space_group": "C2/m", "property": "electric field gradients and quadrupole couplings", "method": {"name": "r²SCAN", "program": "dft", "known_error": "These runs use's own PAW data, which differ from the ground state's."}, "notes": ["The gradients are for atoms at rest. Vzz is the tensor's principal value of largest size. A coupling is the size of eQVzz/h, for the isotope's tabulated quadrupole moment Q (Stone, IAEA, INDC(NDS)-0833, 2021). A site's number counts its element's sites in the structure's order.", "Spin–orbit coupling is left out, which can move the gradients at and beside Au. In our tests it moved some heavy elements' by next to nothing, and Bi's in Bi₂Se₃ by over half."], "caution": "Some of these results are doubtful; see the notes after them.", "structure": {"cell": {"a": 8.018, "b": 4.579, "c": 7.228, "beta": 110.82}, "sites": [["Mg", "2a", 0, 0, 0], ["Mg", "4i", 0.4211, 0, 0.2676], ["Ag", "4i", 0.1422, 0, 0.4281], ["Au", "4i", 0.2852, 0, 0.8511]], "relaxed_in": "r²SCAN", "starting_structure": "a calculated one from the Alexandria database"}, "values": {"sites": {"Mg1": {"Vzz_1e21_V_per_m2": 0.35, "asymmetry": 0.24, "isotope": "25Mg", "quadrupole_coupling_size_MHz": 1.69, "highest_NQR_line_MHz": 0.501}, "Mg2": {"Vzz_1e21_V_per_m2": 0.43, "asymmetry": 0.03, "isotope": "25Mg", "quadrupole_coupling_size_MHz": 2.05, "highest_NQR_line_MHz": 0.615}, "Ag": {"Vzz_1e21_V_per_m2": -2.0, "asymmetry": 0.12}, "Au": {"Vzz_1e21_V_per_m2": -4.96, "asymmetry": 0.2, "Vzz_axis": "along its bonds to Ag and Mg", "isotope": "197Au", "quadrupole_coupling_size_MHz": 65.5, "highest_NQR_line_MHz": 33.0}}}, "ground_state": {"method": "r²SCAN", "program": "dft", "energy_above_hull_meV_per_atom": 40, "magnetic_order": "none"}, "notes_on_the_results": {"notes": ["At Au, a coarser mesh of k-points changes the gradient by 11%.", "By Löwdin's projections in the DFT code, Au's d orbitals hold 9.83 electrons, and dxy + dx²−y² − (dxz + dyz)/2 − dz² is 0.00, with z along the axis of Vzz. These counts move charge from anions to cations, so they compare only between sites with like neighbours, and to about 0.03 electron. A positive imbalance makes Vzz more positive, but uneven p orbitals, which aren't counted, often outweigh it.", "The gradient at Au is less sure than the known error says. Those of linear gold(I) were 11 to 38% too small, and those of square-planar gold(III) up to 1.9 mm/s off, most of all where the measured one is near zero.", "At Mg1, Mg2 and Ag, a coarser mesh of k-points may change the gradient by up to a quarter, or by 0.04 × 10²¹ V/m² where it is small."]}, "run_times": {"this_property": ["r²SCAN single point with electric field gradients (7 atoms, 3,240 k-points): 57 s on 16 vCPUs (Intel Xeon).", "r²SCAN single point with electric field gradients on a coarser k-mesh as a check (7 atoms, 1,568 k-points): 1.9 min on 4 vCPUs (Intel Xeon).", "r²SCAN single point (7 atoms, 726 k-points): 11 s on 16 vCPUs (AMD EPYC).", "Together these used 26 vCPU-minutes."]}}